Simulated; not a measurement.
{"material": "amorphous Sn₇₉In₂₁ oxide", "family": "amorphous oxide semiconductors", "design": {"base": "Sn", "second": "In", "second_percent": 21, "third": null, "third_percent": 0, "fourth": null, "fourth_percent": 0}, "nominal_atomic_percent": {"In": 7.25, "O": 65.46, "Sn": 27.29}, "method": "One cell of this glass, which learned potentials quenched from the melt and DFT then relaxed. One cell's values scatter about the glass's. Springs kept the hot anions from pairing. So fast a quench leaves more disorder than a real glass has, and the composition may really crystallise or unmix. VASP then calculated the cells in r²SCAN+rVV10 at one k-point, without spin. A cell counts as relaxed if no force is over 0.15 eV/Å. A learned potential proposes how the ions follow a strain or a field, and directions in which it slides are pinned. That can leave one cell's modulus a fifth too high. The moduli are Voigt's averages, an upper bound. Neighbours are counted within 1.32 times the cation's usual distance to its three nearest anions, and their means are over the cations. The mean bond length averages each kind of bond's median. The formation energy is from the elements' crystals and molecules, whose runs had their own cutoff and k-meshes, with no correction. The electrons' responses are plain r²SCAN's. ε∞ is from our DFT code, by perturbation theory on a 3×3×3 mesh, with the cells as VASP had relaxed them. The ions' part of κ is VASP's, with Born charges from a finite field at one k-point. The spectrum is VASP's, of independent electrons on a 3×3×3 mesh, with the empty bands raised by HSE06's shift. Tauc's line is fitted where α is 30,000 to 200,000 per cm, and no gap is given where it ends well below the cells' lowest transitions. The index is at 633 nm, from our DFT code's ε∞, with that spectrum's dispersion.", "check_against_measurements": {"summary": "Against measurements on dense films and bulk glasses of oxides and oxynitrides, this method's mean error, and its root-mean-square error in a change, were: density 1% low and 5% (45 cases); Young's modulus 18% low and 21% (29 cases); index 1% high and 3% (34 cases); dielectric constant κ 3% low and 37% (76 cases); Tauc gap 13% low and 23% (31 cases, and 1 with no value). Over amorphous materials of all sorts, they were 1% high and 2% for 50 bond lengths, and 1% high and 13% for 53 coordination numbers. No formation energy or thermal conductivity was compared. Those cases had ε∞ from VASP's finite field at one k-point, so the index and κ with our DFT code's ε∞ haven't been compared with measurements.", "properties": {"density": {"bar": "met", "least_change_taken_as_resolved": "12%"}, "Young's modulus": {"bar": "missed, with an error in a change of 21% (23% among films), against a bar of 11% and 64% for predicting no change", "least_change_taken_as_resolved": "26%"}, "refractive index": {"bar": "missed, with an error in a change of 4.1% among films, against a bar of 3.5% and 19% for predicting no change", "least_change_taken_as_resolved": "7%"}, "dielectric constant κ": {"bar": "missed, with an error in a change of 37% (45% among films), against a bar of 15% and 90% for predicting no change", "least_change_taken_as_resolved": "57%"}, "mean bond length": {"bar": "missed, with an error in a change of 2.7% among films, against a bar of 2% and 22% for predicting no change", "least_change_taken_as_resolved": "4%"}, "mean coordination number": {"bar": "missed, with an error in a change of 13% (15% among films), against a bar of 10% and 69% for predicting no change", "least_change_taken_as_resolved": "17%"}}}, "atoms_in_the_cell": {"In": 6, "O": 63, "Sn": 27}, "density_g_per_cm3": 6.774, "youngs_modulus_gpa": 142.084, "mean_coordination": 6.03, "mean_bond_length_angstrom": 2.086, "formation_energy_ev_per_atom": -1.768, "static_dielectric_constant": 15.391, "refractive_index": 2.164, "tauc_gap_ev": 2.198, "bulk_modulus_gpa": 136.353, "shear_modulus_gpa": 53.563, "electronic_dielectric_constant": 4.424, "hse06_gap_between_levels_at_gamma_ev": 2.087, "failures": [], "structure_from_the_learned_potential": {"cubic_cell_side_angstrom": 10.645, "positions_angstrom": {"In": [[5.433, 5.534, 3.853], [3.323, 8.1, 2.689], [3.587, 1.953, 3.61], [10.02, 6.461, 9.999], [2.343, 2.295, 6.766], [7.423, 6.586, 7.553]], "O": [[2.753, 7.434, 7.102], [6.364, 4.712, 2.126], [9.022, 6.163, 3.026], [2.756, 0.624, 8.134], [9.872, 0.833, 4.242], [0.562, 4.665, 9.108], [8.667, 3.236, 3.13], [7.259, 9.385, 4.552], [9.581, 0.075, 1.561], [2.953, 3.288, 10.362], [3.831, 5.711, 5.156], [4.252, 10.332, 2.97], [2.801, 3.272, 4.994], [3.253, 6.204, 9.984], [9.135, 10.1, 6.631], [7.631, 2.421, 0.614], [0.706, 1.039, 10.299], [6.872, 10.018, 1.285], [0.351, 5.918, 1.183], [0.187, 2.48, 6.648], [0.837, 8.346, 0.331], [0.844, 8.954, 5.717], [8.99, 4.447, 5.913], [8.88, 7.766, 0.837], [6.991, 1.054, 3.48], [4.953, 1.221, 5.065], [6.529, 0.678, 7.356], [3.305, 9.093, 9.052], [0.354, 3.998, 3.854], [8.566, 8.007, 8.751], [9.503, 8.709, 3.491], [4.425, 8.225, 4.476], [6.499, 7.153, 10.576], [5.137, 1.314, 9.875], [2.719, 3.704, 2.226], [8.996, 2.548, 8.913], [8.571, 4.977, 0.522], [4.458, 2.104, 7.297], [8.976, 7.227, 6.185], [8.593, 0.046, 9.576], [5.384, 6.883, 8.057], [1.598, 6.698, 3.464], [8.551, 5.226, 8.625], [0.392, 7.056, 8.3], [6.032, 3.581, 4.486], [1.714, 1.314, 2.924], [2.318, 0.435, 5.498], [2.954, 0.445, 0.587], [5.892, 9.357, 9.336], [6.377, 3.569, 8.047], [6.611, 7.227, 3.078], [4.242, 8.753, 0.89], [8.114, 2.018, 6.038], [5.468, 4.346, 10.346], [6.458, 6.609, 5.631], [1.097, 5.194, 6.438], [3.185, 4.205, 7.831], [1.489, 9.177, 2.777], [4.965, 2.067, 1.937], [0.748, 9.701, 8.315], [4.506, 9.49, 6.629], [4.146, 6.194, 2.195], [10.593, 2.971, 1.032]], "Sn": [[7.662, 9.019, 10.312], [0.157, 7.714, 2.191], [1.836, 2.141, 1.042], [3.726, 4.812, 0.862], [10.092, 8.527, 7.272], [2.333, 9.56, 6.999], [1.945, 5.059, 4.6], [6.764, 2.795, 2.566], [9.621, 2.801, 4.899], [1.705, 9.911, 10.103], [4.937, 0.133, 1.067], [0.95, 10.47, 4.179], [9.431, 1.465, 0.169], [4.541, 7.266, 6.252], [9.973, 4.492, 2.183], [4.652, 7.736, 9.833], [2.045, 5.816, 8.194], [7.489, 3.836, 9.761], [6.147, 2.451, 6.177], [7.447, 6.36, 1.514], [4.819, 0.12, 8.281], [4.499, 3.186, 8.997], [8.396, 10.426, 3.083], [5.37, 10.019, 4.603], [8.486, 0.894, 7.706], [8.084, 7.473, 4.446], [10.125, 4.249, 7.491]]}}, "structure_relaxed_by_dft": {"cubic_cell_side_angstrom": 10.631, "positions_angstrom": {"In": [[5.418, 5.533, 3.845], [3.328, 8.099, 2.684], [3.587, 1.955, 3.613], [10.001, 6.448, 9.992], [2.331, 2.287, 6.76], [7.416, 6.568, 7.54]], "O": [[2.743, 7.427, 7.087], [6.338, 4.704, 2.115], [8.975, 6.121, 3.038], [2.754, 0.619, 8.143], [9.853, 0.825, 4.228], [0.569, 4.651, 9.114], [8.649, 3.219, 3.122], [7.255, 9.362, 4.555], [9.572, 0.069, 1.549], [2.945, 3.279, 10.344], [3.82, 5.7, 5.154], [4.258, 10.317, 2.971], [2.784, 3.266, 4.993], [3.238, 6.202, 9.978], [9.117, 10.08, 6.612], [7.62, 2.412, 0.604], [0.705, 1.042, 10.274], [6.877, 9.993, 1.294], [0.355, 5.913, 1.191], [0.179, 2.451, 6.643], [0.846, 8.339, 0.318], [0.846, 8.947, 5.696], [8.973, 4.436, 5.924], [8.873, 7.751, 0.841], [6.976, 1.041, 3.462], [4.956, 1.223, 5.062], [6.525, 0.682, 7.358], [3.309, 9.076, 9.038], [0.344, 3.991, 3.856], [8.55, 7.999, 8.73], [9.488, 8.679, 3.468], [4.405, 8.221, 4.481], [6.495, 7.139, 10.557], [5.141, 1.322, 9.868], [2.706, 3.719, 2.227], [8.991, 2.559, 8.885], [8.557, 4.96, 0.528], [4.444, 2.104, 7.287], [8.973, 7.212, 6.171], [8.586, 0.051, 9.556], [5.377, 6.871, 8.048], [1.588, 6.697, 3.467], [8.541, 5.225, 8.624], [0.39, 7.046, 8.295], [6.017, 3.583, 4.481], [1.706, 1.321, 2.922], [2.327, 0.437, 5.49], [2.955, 0.448, 0.595], [5.894, 9.346, 9.33], [6.374, 3.58, 8.024], [6.591, 7.235, 3.068], [4.246, 8.745, 0.89], [8.092, 2.003, 6.008], [5.459, 4.354, 10.328], [6.446, 6.596, 5.623], [1.087, 5.171, 6.439], [3.198, 4.218, 7.819], [1.498, 9.177, 2.765], [4.953, 2.075, 1.93], [0.746, 9.691, 8.292], [4.513, 9.48, 6.623], [4.142, 6.198, 2.184], [10.579, 2.97, 1.032]], "Sn": [[7.665, 9.008, 10.299], [0.172, 7.716, 2.175], [1.834, 2.143, 1.043], [3.716, 4.81, 0.859], [10.081, 8.512, 7.257], [2.336, 9.55, 6.983], [1.932, 5.055, 4.596], [6.75, 2.79, 2.564], [9.602, 2.796, 4.892], [1.714, 9.908, 10.078], [4.941, 0.135, 1.07], [0.95, 10.463, 4.171], [9.421, 1.466, 0.164], [4.532, 7.252, 6.247], [9.956, 4.485, 2.184], [4.652, 7.723, 9.824], [2.038, 5.811, 8.184], [7.473, 3.834, 9.748], [6.135, 2.457, 6.174], [7.427, 6.346, 1.513], [4.821, 0.117, 8.28], [4.489, 3.183, 8.987], [8.383, 10.4, 3.071], [5.372, 10.008, 4.605], [8.483, 0.894, 7.683], [8.077, 7.448, 4.435], [10.107, 4.216, 7.504]]}}, "run_times": ["melt and quench on the learned potential PET-MAD-S 1.6 (104 atoms): 4,883 s on 16 vCPUs (Intel Xeon).", "r²SCAN response to a field in our DFT code, 4 runs (96 to 101 atoms): 27 to 35 s each on one H100."]}